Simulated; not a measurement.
{"formula": "Hf2ON2", "space_group": "P1", "property": "elastic stiffness", "method": {"name": "r²SCAN, from the stresses under strains of about 1% with the atoms relaxed, at 0 K", "program": "dft", "known_error": "In our tests of r²SCAN on semiconductors and insulators without moments, the bulk modulus was typically 6% from the measured one (167 crystals), and the shear modulus 4%, mostly too high (57)."}, "notes": ["The constants are the independent ones, in Voigt's notation, with x along a and y in the plane of a and b.", "The first three moduli are a polycrystal's, as Hill's means of Reuss's and Voigt's bounds, and they give the sound speeds and the Debye temperature. The hydrostatic bulk modulus is a single crystal's, in the limit of zero pressure. The minimum conductivity is Cahill's estimate of what vibrations alone would carry in the same solid fully disordered, at high temperature, and isn't the crystal's.", "An elastically stable crystal can still have unstable vibrations.", "The values leave out spin–orbit coupling.", "The remaining notes are on the crystal's structure and ground state.", "The gap in r²SCAN is typically 20 to 30% too narrow, by our tests."], "structure": {"cell": {"a": 8.683, "b": 8.705, "c": 8.712, "alpha": 109.57, "beta": 109.33, "gamma": 109.35}, "sites": [["Hf", "1a", 0, 0, 0], ["Hf", "1a", 0.0003, 0.4916, 0.4921], ["Hf", "1a", 0.0369, 0.7438, 0.2164], ["Hf", "1a", 0.2193, 0.9604, 0.6694], ["Hf", "1a", 0.2466, 0.1957, 0.4626], ["Hf", "1a", 0.2621, 0.709, 0.9718], ["Hf", "1a", 0.2957, 0.469, 0.247], ["Hf", "1a", 0.4788, 0.6843, 0.717], ["Hf", "1a", 0.5048, 0.4331, 0.934], ["Hf", "1a", 0.5065, 0.9269, 0.4266], ["Hf", "1a", 0.5469, 0.2432, 0.2115], ["Hf", "1a", 0.7193, 0.9617, 0.1769], ["Hf", "1a", 0.7478, 0.7153, 0.4523], ["Hf", "1a", 0.7673, 0.216, 0.962], ["Hf", "1a", 0.79, 0.4543, 0.7489], ["Hf", "1a", 0.9704, 0.184, 0.7107], ["O", "1a", 0.0179, 0.7496, 0.9455], ["O", "1a", 0.2104, 0.4401, 0.4549], ["O", "1a", 0.2755, 0.7613, 0.7341], ["O", "1a", 0.2937, 0.2071, 0.2332], ["O", "1a", 0.4782, 0.1553, 0.9281], ["O", "1a", 0.5274, 0.4521, 0.6781], ["O", "1a", 0.7383, 0.4704, 0.4967], ["O", "1a", 0.9931, 0.9317, 0.7363], ["N", "1a", 0.026, 0.4436, 0.721], ["N", "1a", 0.0301, 0.253, 0.9959], ["N", "1a", 0.2245, 0.2214, 0.703], ["N", "1a", 0.2389, 0.6622, 0.1839], ["N", "1a", 0.3023, 0.9864, 0.4774], ["N", "1a", 0.4758, 0.9847, 0.1961], ["N", "1a", 0.4913, 0.6747, 0.9689], ["N", "1a", 0.5161, 0.479, 0.1885], ["N", "1a", 0.5269, 0.72, 0.5061], ["N", "1a", 0.7078, 0.1802, 0.6895], ["N", "1a", 0.7224, 0.9386, 0.9143], ["N", "1a", 0.7707, 0.95, 0.4288], ["N", "1a", 0.7838, 0.4858, 0.0023], ["N", "1a", 0.8016, 0.2511, 0.2367], ["N", "1a", 0.9848, 0.6998, 0.4229], ["N", "1a", 0.9875, 0.9756, 0.2339]], "relaxed_in": "r²SCAN", "starting_structure": "a calculated one from the Materials Project"}, "values": {"bulk_modulus_GPa": 225, "shear_modulus_GPa": 108, "young_modulus_GPa": 279, "poisson_ratio": 0.29, "elastically_stable": true, "elastic_constants_GPa": {"C11": 368, "C12": 152, "C13": 146, "C22": 374, "C23": 157, "C33": 374, "C44": 109, "C55": 105, "C66": 106, "C14": -1.6, "C15": -2.6, "C16": -1.6, "C24": 0.6, "C25": 2.5, "C26": -6.9, "C34": 2.5, "C35": 1.3, "C36": 8.8, "C45": 7.8, "C46": -0.6, "C56": 0.0}, "density_g_per_cm3": 10.5, "hydrostatic_bulk_modulus_GPa": 225, "bulk_modulus_bounds_GPa": [225, 225], "shear_modulus_bounds_GPa": [108, 108], "universal_anisotropy_index": 0.03, "bulk_over_shear_modulus": 2.09, "young_moduli_along_x_y_z_GPa": [284, 281, 285], "linear_compressibilities_along_x_y_z_per_TPa": [1.54, 1.42, 1.47], "longitudinal_sound_speed_km_per_s": 5.93, "transverse_sound_speed_km_per_s": 3.21, "mean_sound_speed_km_per_s": 3.58, "debye_temperature_K": 457, "minimum_lattice_thermal_conductivity_W_per_m_K": 1.3}, "ground_state": {"method": "r²SCAN", "program": "dft", "energy_above_hull_meV_per_atom": 1, "magnetic_order": "none"}, "run_times": {"this_property": ["r²SCAN relaxation in a fixed cell for the elastic constants, 13 runs (40 atoms, 48 k-points): from 76 s (3 steps) to 2.2 min (5 steps) on 16 vCPUs (AMD EPYC), summing to 26 min."]}}